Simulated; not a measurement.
{"subject": "Diffusion of one Co adatom on Rh(111) with a quarter monolayer of N", "series": ["Adatoms on Rh(111) with a quarter monolayer of N, in which the adatom changes", "Co adatoms on Rh(111), with a quarter monolayer of an adsorbate, in which the adsorbate changes"], "substrate": "The cell has Rh₆₄N₄ and one adatom, in 10.69 × 10.69 Å at 60°, and is 23.3 Å high. It was cut from the fcc crystal (a = 3.780 Å in PBEsol), with close-packed rows along x, and its lowest 32 atoms are held. The added element's arrangement is a chosen model, p(2×2) and begun in the fcc hollows, and wasn't compared with others, such as mixed, clustered or misfitted ones. The clean slab was relaxed in each semilocal method, also from one random shake, which found nothing lower by over 0.02 eV. The lowest site's slab was also relaxed without its adatom. It ended under that clean slab, by 0.75 eV in PBEsol (with atoms moved by up to 1.6 Å), 0.71 eV in r²SCAN+rVV10 (with atoms moved by up to 1.6 Å) and 0.71 eV in RPBE (with atoms moved by up to 1.6 Å). So there adsorption energies count from that reconstructed layer, which this cell's size may select, and whose arrangement the site may or may not share. The clean surface's other values, the changes from it and the names of places are of the first structure. No other reconstruction was tried, whatever the real face does.", "method": {"PBEsol": "Plane-wave PAW in the DFT code, with a cutoff of 510 eV (the middle of a smooth one), 3 × 3 k-points centred on Γ, Gaussian smearing of 0.15 eV extrapolated to zero, and a dipole correction. Spin is collinear, with a free moment. Each site and saddle is converged to 0.03 eV/Å on DFT's own forces, and each saddle's DFT curvature along its path is negative or nearly zero, unless a doubt says otherwise. Forces had an SCF tolerance of 1e-6 eV an atom, which is looser than the default. Each energy had the default, and the program's search for lower electronic states. In a magnetic slab that search keeps the order of the slab's moments.", "r²SCAN+rVV10": "Converged in the same way at its own lattice constant (+0.2%), with a cutoff of 510 eV. PBEsol's points didn't give its barriers, so it had a search of its own, from those paths.", "RPBE": "Converged in the same way at its own lattice constant (+1.9%), with a cutoff of 510 eV. Its points began at PBEsol's, and it had no search of its own for other sites or paths.", "search": "The learned potential PET-OMat-S v1.0.0, corrected to this case's 121 PBEsol points, proposed the structures. From 9 unlike places it found 38 sites and traced 204 paths between sites. Exchange with the surface's atoms isn't covered. Every energy here is DFT's, but which sites a saddle joins, and the stability of each point in other directions, rest on that corrected potential.", "left_out": "The energies have no zero-point or thermal part, and no spin–orbit coupling. The cell is neutral, and the surface has no defects but those named."}, "known_errors": ["No measurement on a strained, capped, alloyed or partly covered metal was compared. Against 87 measured barriers on flat faces, mostly of metals, r²SCAN+rVV10's median error is 26% (0.08 eV), more often too high than too low, which misses our mark of 20%. Between cases that share an adatom or a substrate and differ by over 0.1 eV, it has the right order in 169 of 186 pairs, with a mean error of 47% of the mean difference. The measurements have errors too, and those of different laboratories sometimes differ severalfold. On the 67 that all three have, the median errors are 25% in r²SCAN+rVV10, 26% in PBEsol and 19% in RPBE.", "Against 26 measured adsorption energies of metal atoms, nearly all on metals, r²SCAN+rVV10's median error is 26% (0.53 eV; always guessing the measured median gives 15%), and it binds too strongly in 21. That misses our mark of 10%.", "A harder search from other starts, begun on another potential, was made for 24 random cases of this sort. It changed none of 31 barriers by over 0.03 eV, and 2 more had a value in only one of the searches. Rearranged structures are only met by chance, and it met one over 0.1 eV below the usual search's lowest in 1 of those cases. In one its lowest site was 1.6 eV (20%) higher.", "In 15 random cases on flat metals, two more layers with a finer k-mesh and more vacuum changed barriers by a mean of 0.01 eV (2% of their mean size) and at most 0.03 eV, and adsorption energies by a mean of 0.04 eV (1% or less of their mean size) and at most 0.14 eV. In 1 case the larger cell gave no barrier. In one more the two cells' lowest sites were unlike structures, 2.8 eV apart.", "In 11 random cases on flat metals, a wider cell changed barriers by a mean of 0.01 eV (3% of their mean size) and at most 0.07 eV, and adsorption energies by a mean of 0.04 eV (1% of their mean size) and at most 0.11 eV. In one more the two cells' lowest sites were unlike structures, 1.1 eV apart."], "meanings": "An adsorption energy is from the clean slab and the free atom, and is negative where the atom binds. A barrier for hopping is the highest saddle on the lowest route that was found from the adatom's lowest site to a copy of it, less that site's energy. A structure counts as rearranged, and not as a site, if an atom of the slab has left its place, or if the adatom lies over 2 Å below where it would touch the slab from above (by covalent radii). The capping N isn't counted in that height, so a site may lie between the caps or under them. At a site the N may have moved to the next hollow, but not off the slab.", "doubts": ["Some of these results are doubtful; see the notes after them."], "energies_eV": {"barrier for hopping, in the easiest direction": {"PBEsol": 1.079, "r²SCAN+rVV10": 0.909, "RPBE": 0.878}, "adsorption energy": {"PBEsol": -5.118, "r²SCAN+rVV10": -4.2, "RPBE": -3.678}}, "agreement_between_methods": ["The barrier for hopping spans 0.201 eV among these 3 methods, or 21% of their mean size.", "The adsorption energy spans 1.440 eV among these 3 methods, or 33% of their mean size.", "They agree on the sign of each energy that more than one of them gives."], "rates_per_second": {"about": "At 25, 100, 250 and 400 °C, for crossing one copy of that saddle from the site that its barrier counts from, by transition-state theory with no tunnelling or recrossing. The prefactors haven't been checked against measurements, and an error of 0.1 eV in a barrier changes a rate 49-fold at 25 °C and 5.6-fold at 400 °C.", "hopping, in the easiest direction": {"prefactor": "6.2e12, 7.8e12, 1.1e13, 1.4e13 (assumed to be kT/h, so these rates may be tenfold off or more)", "PBEsol": "3.6e-6, 2.1e-2, 4.4e2, 1.2e5", "r²SCAN+rVV10": "2.7e-3, 4.1e0, 1.9e4, 2.2e6", "RPBE": "9.0e-3, 1.1e1, 3.8e4, 3.7e6", "fastest_over_slowest": "2.5e3, 5.2e2, 86, 32"}}, "routes_in_PBEsol": {"barrier for hopping, in the easiest direction": "Routes of this height span the whole plane. On the corrected potential one of them has 8 moves, of 2.2, 0.0, 0.3, 0.0, 2.8, 0.0, 0.3 and 0.0 Å, and advances by (-5.3, 0.0) Å. A move of under 0.3 Å is the surface's own rearrangement, such as a dimer's flip."}, "sites_and_saddles_in_PBEsol": {"lowest site": {"nearest_neighbours_A": "1 N at 1.72, 1 N at 1.77, 1 Rh at 2.45, 1 Rh at 2.49, 1 Rh at 2.63", "height_over_the_clean_slab's_outermost_atom_A": 0.85, "most_displaced_atom_of_the_slab": "N, by 1.57 Å, with its neighbours 3 Rh at 1.88 Å", "adatom's_Bader_charge_e": 0.71, "adatom's_Hirshfeld_moment_muB": 0.86, "cell's_moment_muB": 1.03, "change_in_the_work_function_eV": -0.6, "atoms_around_the_adatom_A": "Co 0.00 0.00 0.00; N -1.04 1.28 -0.51; N 0.26 -1.59 -0.74; Rh -1.16 -0.88 -1.97; Rh 0.27 1.59 -1.90; Rh 1.63 -0.83 -1.90; Rh -2.39 1.45 -1.82; Rh 0.24 -3.14 -1.89; Rh 2.87 1.46 -1.98"}, "saddle of the hop": {"energy_over_the_lowest_site_eV": 1.079, "nearest_neighbours_A": "1 N at 1.74, 1 Rh at 2.33, 1 Rh at 2.43", "height_over_the_clean_slab's_outermost_atom_A": 0.79, "most_displaced_atom_of_the_slab": "N, by 1.53 Å, with its neighbours 1 Rh at 1.87, 1 Rh at 1.88, 1 Rh at 1.89 Å", "adatom's_Bader_charge_e": 0.57, "adatom's_Hirshfeld_moment_muB": 1.52, "cell's_moment_muB": 1.78, "change_in_the_work_function_eV": -0.62, "adatom's_rough_share_of_the_motion_along_the_path": 0.39, "atoms_around_the_adatom_A": "Co 0.00 0.00 0.00; N 0.54 1.56 -0.55; Rh 0.59 -1.12 -1.95; Rh -0.77 1.24 -1.94; Rh -2.06 -1.06 -1.71; Rh 1.93 1.22 -1.82; N -2.12 -2.69 -0.72; Rh 3.26 -1.10 -1.81; Rh -0.75 -3.43 -1.80; Rh 0.58 3.55 -1.85; Rh -3.45 1.14 -1.86; Rh 0.57 0.41 -4.12"}, "other site 1": {"energy_over_the_lowest_site_eV": 0.02, "nearest_neighbours_A": "1 N at 1.72, 1 N at 1.77, 1 Rh at 2.45, 1 Rh at 2.50, 1 Rh at 2.61", "height_over_the_clean_slab's_outermost_atom_A": 0.85, "most_displaced_atom_of_the_slab": "N, by 1.57 Å, with its neighbours 2 Rh at 1.88, 1 Rh at 1.89 Å", "adatom's_Bader_charge_e": 0.71, "adatom's_Hirshfeld_moment_muB": 0.87, "cell's_moment_muB": 1.09, "change_in_the_work_function_eV": -0.6, "atoms_around_the_adatom_A": "Co 0.00 0.00 0.00; N 0.59 -1.53 -0.51; N -1.26 1.01 -0.73; Rh -1.34 -0.56 -1.97; Rh 1.53 -0.58 -1.89; Rh 0.09 1.80 -1.89; Rh 0.07 -2.80 -1.82; Rh -2.60 1.76 -1.89; Rh 2.70 1.73 -1.97"}, "other site 2": {"energy_over_the_lowest_site_eV": 0.134, "nearest_neighbours_A": "1 N at 1.72, 1 N at 1.78, 1 Rh at 2.44, 1 Rh at 2.49, 1 Rh at 2.62", "height_over_the_clean_slab's_outermost_atom_A": 0.84, "most_displaced_atom_of_the_slab": "N, by 1.54 Å, with its neighbours 1 Rh at 1.88, 1 Rh at 1.89, 1 Rh at 1.90 Å", "adatom's_Bader_charge_e": 0.71, "adatom's_Hirshfeld_moment_muB": 0.9, "cell's_moment_muB": 1.08, "change_in_the_work_function_eV": -0.6, "atoms_around_the_adatom_A": "Co 0.00 0.00 0.00; N -1.63 0.26 -0.50; N 1.51 0.59 -0.74; Rh 0.18 1.42 -1.97; Rh -1.26 -1.04 -1.88; Rh 1.52 -0.97 -1.90; Rh -2.50 1.33 -1.81; Rh 2.88 1.36 -1.87; Rh 0.13 -3.28 -1.89"}, "other site 3": {"energy_over_the_lowest_site_eV": 0.18, "nearest_neighbours_A": "1 N at 1.72, 1 N at 1.77, 1 Rh at 2.44, 1 Rh at 2.50, 1 Rh at 2.63", "height_over_the_clean_slab's_outermost_atom_A": 0.85, "most_displaced_atom_of_the_slab": "N, by 1.56 Å, with its neighbours 1 Rh at 1.88, 2 Rh at 1.89 Å", "adatom's_Bader_charge_e": 0.71, "adatom's_Hirshfeld_moment_muB": 0.91, "cell's_moment_muB": 1.16, "change_in_the_work_function_eV": -0.59, "atoms_around_the_adatom_A": "Co 0.00 0.00 0.00; N -1.05 1.27 -0.52; N 0.25 -1.59 -0.74; Rh -1.13 -0.86 -1.99; Rh 0.24 1.60 -1.90; Rh 1.62 -0.83 -1.90; Rh -2.41 1.45 -1.83; Rh 0.21 -3.14 -1.90; Rh 2.85 1.46 -1.99"}}, "in_the_other_searches": {"r²SCAN+rVV10": {"lowest site": {"nearest_neighbours_A": "1 N at 1.75, 1 N at 1.81, 1 Rh at 2.48, 1 Rh at 2.57, 1 Rh at 2.73", "size_of_the_adatom's_moment_muB": 1.67}, "saddle of the easiest hop": {"nearest_neighbours_A": "1 N at 1.83, 1 Rh at 2.43, 1 Rh at 2.53, 1 Rh at 2.59", "size_of_the_adatom's_moment_muB": 2.19}}}, "clean_surface": {"work_function_eV": {"PBEsol": 5.68, "r²SCAN+rVV10": 5.67, "RPBE": 5.42}, "top_layer's_d_band_centre_from_the_Fermi_level_eV": {"PBEsol": {"Rh": -1.96}}, "largest_Hirshfeld_moment_of_an_atom_muB": {"PBEsol": 0.0, "r²SCAN+rVV10": 0.61, "RPBE": 0.0}}, "free_atom": {"moment_muB": {"PBEsol": 3.0, "r²SCAN+rVV10": 3.0, "RPBE": 3.0}}, "notes_on_the_results": {"doubts": ["The search in PBEsol and r²SCAN+rVV10 stopped at its limit of paths or time, with rival routes untraced, so a barrier may be too high, and the direction that is called the easiest is only the easiest that was found.", "PBEsol converged on a lower saddle than the one given, which the search's last paths don't include, so it may have missed a lower route.", "r²SCAN+rVV10 converged on a lower saddle than the one given, which the search's last paths don't include, so it may have missed a lower route.", "The separate search in r²SCAN+rVV10 gave a lower barrier for hopping in the easiest direction. Its saddle isn't quite PBEsol's, so the difference may be a missed path's, and not the functional's.", "The clean slab is magnetic in r²SCAN+rVV10 (up to 0.61 μB on an atom), but not in PBEsol and RPBE. That magnetism may be an error of the functional, which its values then carry."]}, "run_times": ["r²SCAN+rVV10 relaxation of a bulk metal in the DFT code (1 atoms): 9 s on 8 vCPUs (AMD EPYC).", "r²SCAN+rVV10 relaxation of a clean slab (68 atoms): 1,416 s on 16 vCPUs (AMD EPYC).", "PBEsol relaxation of a bulk metal in the DFT code (1 atoms): 8 s on 8 vCPUs (AMD EPYC).", "PBEsol relaxation of a clean slab, 2 runs (68 atoms): 44 to 264 s each on 16 vCPUs (AMD EPYC).", "search for sites and paths on the learned potential PET-OMat-S v1.0.0 (69 atoms): 2,799 s on 8 vCPUs (AMD EPYC).", "PBEsol single points that steer the search in the DFT code, 44 runs (69 atoms): 94 to 192 s each on 16 vCPUs (AMD EPYC).", "search for sites and paths on the learned potential PET-OMat-S v1.0.0, corrected to the DFT points so far, 7 runs (69 atoms): 2,717 to 6,588 s each on 8 vCPUs (AMD EPYC, Intel Xeon).", "PBEsol points that settle a minimum, and its search for lower states, in the DFT code, 4 runs (69 atoms): 282 to 529 s each on 16 vCPUs (AMD EPYC).", "PBEsol points that settle a saddle, and its search for lower states, in the DFT code, 7 runs (69 atoms): 273 to 541 s each on 16 vCPUs (AMD EPYC).", "search for sites and paths on the learned potential PET-OMat-S v1.0.0, corrected to the DFT points so far, 11 runs (69 atoms): 5,066 to 18,712 s each on 16 vCPUs (AMD EPYC, Intel Xeon).", "PBEsol single points that steer the search in the DFT code (69 atoms): 11 s on one H100.", "PBEsol single point of a clean slab, with the search for lower states, in the DFT code (68 atoms): 225 s on 16 vCPUs (AMD EPYC).", "PBEsol states of a free atom in the DFT code (1 atoms): 52 s on 8 vCPUs (AMD EPYC).", "r²SCAN+rVV10 single point of a clean slab, with the search for lower states, in the DFT code (68 atoms): 591 s on 16 vCPUs (AMD EPYC).", "r²SCAN+rVV10 states of a free atom in the DFT code (1 atoms): 152 s on 8 vCPUs (AMD EPYC).", "r²SCAN+rVV10 points that settle a minimum, and its search for lower states, in the DFT code, 3 runs (69 atoms): 875 to 1,312 s each on 16 vCPUs (AMD EPYC, Intel Xeon).", "r²SCAN+rVV10 points that settle a saddle, and its search for lower states, in the DFT code, 3 runs (69 atoms): 967 to 1,730 s each on 16 vCPUs (AMD EPYC).", "r²SCAN+rVV10 single points that steer the search in the DFT code, 60 runs (69 atoms): 21 to 58 s each on one H100.", "r²SCAN+rVV10 points that settle a saddle, and its search for lower states, in the DFT code, 15 runs (69 atoms): 56 to 144 s each on one H100.", "r²SCAN+rVV10 points that settle a minimum, and its search for lower states, in the DFT code (69 atoms): 60 s on one H100.", "RPBE relaxation of a bulk metal in the DFT code (1 atoms): 8 s on 8 vCPUs (AMD EPYC).", "RPBE relaxation of a clean slab, 2 runs (68 atoms): 68 to 377 s each on 16 vCPUs (AMD EPYC).", "RPBE single point of a clean slab, with the search for lower states, in the DFT code (68 atoms): 541 s on 16 vCPUs (AMD EPYC).", "RPBE states of a free atom in the DFT code (1 atoms): 26 s on 8 vCPUs (AMD EPYC).", "RPBE points that settle a minimum, and its search for lower states, in the DFT code, 3 runs (69 atoms): 400 to 439 s each on 16 vCPUs (AMD EPYC).", "RPBE points that settle a saddle, and its search for lower states, in the DFT code, 3 runs (69 atoms): 402 to 583 s each on 16 vCPUs (AMD EPYC).", "PBEsol relaxation of a clean slab (68 atoms): 14 s on one H100.", "PBEsol single point of a clean slab, with the search for lower states, in the DFT code (68 atoms): 22 s on one H100.", "r²SCAN+rVV10 relaxation of a clean slab (68 atoms): 20 s on one H100.", "r²SCAN+rVV10 single point of a clean slab, with the search for lower states, in the DFT code (68 atoms): 30 s on one H100.", "RPBE relaxation of a clean slab (68 atoms): 15 s on one H100.", "RPBE single point of a clean slab, with the search for lower states, in the DFT code (68 atoms): 27 s on one H100."]}